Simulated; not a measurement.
{"property": "adsorption energy", "adsorbate": "I2", "adsorbate_name": "iodine", "adsorbate_formula": "I2", "surface": "α-cristobalite SiO₂(101) with 4.9 single silanols per nm²", "series": ["Adsorption of the halogens on α-cristobalite SiO₂(101) with 4.9 single silanols per nm², changing the halogen", "Adsorption of I2 on the metals, nitrides and oxides that meet in selective deposition, changing the surface"], "definition": "The energy of the slab with one adsorbate, less those of the relaxed clean slab and the free adsorbate, so that a negative one means binding. It has no zero-point, thermal or spin–orbit term.", "method": "Plane-wave PAW DFT, with a dipole correction and Gaussian smearing of 0.01 eV, extrapolated to none. r²SCAN+rVV10 relaxed the slabs at a cutoff of 570 eV with the Γ point. rev-vdW-DF2, RPBE-D3, HSE06-D3 and ωB97M-V are self-consistent single points on those structures, at 510 eV (570 for ωB97M-V). D3 is the dftd3 library's, with zero damping for RPBE and Becke–Johnson damping for HSE06. The free adsorbate is in a box, at Γ. The DFT code's cutoffs are the middle of a smooth edge, and its single points have its search for lower electronic states. The slab's runs have no spin, and that with the adsorbate was tested for a magnetic state.", "slab": "The slab was cut from the bulk crystal, with two sheets of tetrahedra. Its lowest layers are held at the bulk's places, and their cut bonds are capped with H. Its top was annealed with the learned potential PET-MAD-S 1.6, and r²SCAN+rVV10 then chose among several forms. Its cell has 64 O, 32 Si and 16 H, and one adsorbate on one side, which is 0.61 per nm².", "search": "The learned potential PET-MAD with D3 proposed poses from 80 starts and 24 further moves. DFT took a few steps in 10 trials, and went on to relax 4. The search was for the whole molecule, and didn't look for its reactions, whose products may lie much lower. Starts were put in contact, so a barrier may lie between the gas and a structure here.", "known_errors": "Against 14 measured energies of small molecules on hydroxylated silica, r²SCAN+rVV10 failed our check. It missed them by 0.51 eV on average (95% of their mean), mostly binding too strongly, and changes between like cases by 0.30 eV (326%). The other methods' errors in the energies were 83% in rev-vdW-DF2, 78% in RPBE-D3, 101% in HSE06-D3 and 93% in ωB97M-V. All but one of those cases set a powder against the best site of a small patch of glass, which has deep hollows and strained Si. They leave out additions across a Si–O bond, by a rule made after the first results. On quartz, the one crystal, r²SCAN+rVV10's error was 5%. None of those adsorbates had I. In 76 adsorptions of molecules on silicon and, less often, its oxide and nitride, mostly weak ones, the mean differences from our values corrected to CCSD(T) were 8% (0.05 eV) for r²SCAN+rVV10, 10% for rev-vdW-DF2, 12% for ωB97M-V, 15% for RPBE-D3 and 17% for HSE06-D3. In 70 random cases, two searches that were at least as thorough as this one differed by over 0.05 eV in five (by up to 1.2 eV, or about 50%), and in a sixth only one of them found a minimum with the molecule whole. So a lower structure is missed in a few per cent or more. In 25 cases, 1.3 to 2 times the area moved the energy by 0.02 eV on average (1%), and 0.19 at most. In 27 cases on nine crystalline faces, a slab half as thick again moved it by 0.01 eV on average (1%) and 0.08 at most, but on rutile TiO₂(110) the thickness moved it by up to 0.3 eV (12%).", "adsorption_energy_eV": {"r²SCAN+rVV10": -0.49, "rev-vdW-DF2": -0.43, "RPBE-D3": -0.39, "HSE06-D3": -0.58, "ωB97M-V": -0.44}, "agreement": "The 5 functionals agree on the sign. They span 0.19 eV, or 39% of r²SCAN+rVV10's value.", "in_r²SCAN+rVV10": {"geometry": {"about": "A bond here is a distance within 0.4 Å of the sum of two covalent radii, or 0.3 Å with H, and a partial one within about 0.7 Å.", "binding": "Its I is near enough to the surface's O for a long or partial bond. It accepts 2 hydrogen bonds.", "bonds_to_the_surface": {"adsorbate I to surface O (which had bonds to 1 H and 1 Si)": {"ang": [2.74], "bond_index_ICOBI": [0.07]}}, "hydrogen_bonds_ang": [{"surface O–H···I": 2.71}, {"surface O–H···I": 2.93}], "height_of_its_lowest_I_over_the_outermost_O_ang": 1.41, "its_most_changed_bonds_free_and_adsorbed_ang": {"I–I": [[2.667, 2.698]]}, "largest_move_in_the_slab_but_for_H_ang": {"O": 0.37}, "shortest_distance_to_its_periodic_images_ang": 10.66}, "parts_of_the_energy_eV": {"straining_the_slab": 0.12, "straining_the_adsorbate": 0.0, "joining_the_two_in_those_shapes": -0.61}, "rVV10's_term_within_the_whole_eV": -0.21, "bader_charges_e": {"net_on_the_adsorbate's_atoms": 0.02, "at_its_closest_bonds_before_and_after": {"adsorbate I": [0.0, 0.11], "surface O (which had bonds to 1 H and 1 Si)": [-1.46, -1.45]}}, "dipole_of_the_free_adsorbate_debye": 0.0, "shift_of_the_vacuum_level_on_adsorption_eV": -0.04, "vibrations": {"about": "Harmonic and unscaled. The slab is fixed. Modes against the surface are rough, and those under 100 cm⁻¹ aren't listed.", "free_per_cm": [222], "adsorbed_per_cm": [208], "change_of_zero_point_energy_on_adsorption_eV": 0.01}, "other_relaxed_structures": [{"binding": "No atom of it is within bonding distance of the surface. It accepts 1 hydrogen bond.", "energy_from_the_same_zero_eV": -0.46}], "structure": {"about": "In Å, from the slab's nearest atom, with z along the outward normal.", "cell_ang": [[12.857, 0.0, 0.0], [-2.052, 12.692, 0.0], [0.0, 0.0, 25.0]], "adsorbate": ["I 2.10 -2.29 1.01", "I -0.19 -1.54 2.23"], "nearest_atoms_of_the_slab": ["H 0.00 0.00 0.00", "O 4.17 -2.88 -0.68", "H 3.18 0.20 -0.10", "H 5.09 -2.71 -0.42", "O 0.97 -1.62 -2.33", "O 0.27 0.48 -0.79", "O 2.35 -3.79 -2.40", "O 3.91 0.79 -0.31", "Si 3.91 -3.44 -2.20", "O -0.18 -3.98 -1.75"]}}, "orbital_levels_from_the_vacuum_eV": {"about": "A thin slab's edges differ from a thick crystal's, and may be those of either face. An empty level within 1.2 eV of the vacuum is left out.", "r²SCAN+rVV10": {"clean_slab_over_the_whole_zone": {"highest_filled": -8.31, "lowest_empty": -1.59}, "free_adsorbate": {"highest_filled": -6.53, "lowest_empty": -4.33}, "with_the_adsorbate_on_the_mesh": {"highest_filled": -6.69, "lowest_empty": -4.17, "shares_of_those_on_the_adsorbate": [0.94, 0.9]}}, "HSE06": {"clean_slab_over_the_whole_zone": {"highest_filled": -9.17, "lowest_empty": -1.4}, "free_adsorbate": {"highest_filled": -7.01, "lowest_empty": -4.02}, "with_the_adsorbate_on_the_mesh": {"highest_filled": -7.15, "lowest_empty": -3.83, "shares_of_those_on_the_adsorbate": [0.95, 0.9]}}}, "runs_below": "They are those on the slab with its adsorbate, and any that ran out of memory. The references' had like inputs, and are left out with their warnings. The first steps were stopped after six on purpose, which the DFT code can call a failure.", "run_times": ["search for poses with the learned potential PET-MAD-S 1.6.0 and D3 (114 atoms): 737 s on 16 vCPUs (AMD EPYC).", "r²SCAN+rVV10 first steps from several poses in the DFT code, 3 runs (114 atoms): 261 to 535 s each on 8 vCPUs (AMD EPYC, Intel Xeon).", "r²SCAN+rVV10 relaxation, 3 runs (114 atoms): 73 to 199 s each on 8 vCPUs (AMD EPYC, Intel Xeon).", "r²SCAN+rVV10 forces at displaced structures, for vibrations, in the DFT code (114 atoms): 361 s on 8 vCPUs (AMD EPYC).", "r²SCAN+rVV10 single point, 2 runs (114 atoms): 137 to 190 s each on 8 vCPUs (AMD EPYC).", "rev-vdW-DF2 and RPBE single points (114 atoms): 42 s on 8 vCPUs (AMD EPYC).", "HSE06 single point (114 atoms): 16 s on one H200.", "ωB97M-V single point (114 atoms): 21 s on one H200."]}